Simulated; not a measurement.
{"formula": "Nb3SBr7", "space_group": "P3m1", "property": "point defect", "of": {"defect": "interstitial H"}, "method": {"name": "r²SCAN+rVV10 supercell at one k-point, searched from several starting structures in PBEsol, corrected for its size, and set against HSE06's band edges", "program": "VASP 6.6.1, with our DFT code for the band edges and the permittivity, and pydefect 0.10.1 for the correction", "known_error": "Hydrogen's levels were 0.07 eV from measured ones on average in eight semiconductors; formation energies were 0.5 eV off for Schottky and Frenkel pairs, nearly all in halides, and a like calculation of neutral oxygen vacancies was 0.8 eV off."}, "notes": ["Charges from +1 to −1 were calculated, in a supercell of 55 atoms whose images lie 9.5 Å apart. There, at one mean-value k-point, away from Γ, VASP relaxed 15 defect structures with PBEsol, and then, with r²SCAN+rVV10, the best at each charge that the defect held. A relaxation stops, often at its first step in the second functional, once it is predicted to gain under 4 meV more in the first or 8 meV in the second, and that gain is counted. One that runs out of steps may have up to 50 meV left. The size correction (after Kumagai and Oba) uses a static permittivity of 5.2 to 9.4 by axis.", "H₂ is taken as no richer than at 1000 K and 1 bar, and all else is at 0 K. Steam and hydrogen's other gaseous compounds are counted only as solids at 0 K, so in a crystal that hydrogen reduces easily the true formation energy is higher."], "caution": "Some of these results are doubtful; see the notes after them.", "structure": {"cell": {"a": 7.114, "c": 6.32}, "sites": [["Nb", "3d", 0.1347, 0.8653, 0], ["S", "1a", 0, 0, 0.2729], ["Br", "1b", "1/3", "2/3", 0.7775], ["Br", "3d", 0.5017, 0.4983, 0.2283], ["Br", "3d", 0.8308, 0.1692, 0.7324]], "relaxed_in": "r²SCAN+rVV10", "starting_structure": "a calculated one from the Materials Project"}, "values": {"host_band_gap_eV": 1.6, "stable_charges": [1, 0, -1], "transition_levels": [{"charges": "+1/0", "above_valence_band_eV": 0.66, "below_conduction_band_eV": 0.94}, {"charges": "0/-1", "above_valence_band_eV": 1.33, "below_conduction_band_eV": 0.28}], "formation_energy_with_fermi_level_at_valence_band_top_eV": {"+1": 0.78, "0": 1.44, "-1": 2.77}, "formation_energy_with_fermi_level_in_mid_gap_eV": 1.44, "growth_for_these_energies": {"favours_the_defect": "most", "chemical_potentials_from_elements_at_0_K_eV": {"H": -0.71}, "in_equilibrium_with": ["H₂ gas at 1000 K and 1 bar"]}, "unpaired_electrons": {"+1": 0, "0": 1, "-1": 0}, "capture_of_a_carrier": {"charge_before": 1, "captures": "electron", "zero_phonon_line_eV": 0.94, "relaxation_energy_eV": 0.4, "mean_phonon_energy_meV": null, "huang_rhys_factor": null, "classical_barrier_to_nonradiative_capture_eV": null, "emission_peak_if_radiative_eV": 0.54, "emission_width_at_300_K_eV": 0.35}}, "ground_state": {"method": "r²SCAN+rVV10", "program": "our DFT code", "energy_above_hull_meV_per_atom": 0, "magnetic_order": "none"}, "notes_on_the_results": {"notes": ["Aligned by the mean electrostatic potential, HSE06's valence-band top lies 0.35 eV below r²SCAN+rVV10's, and its conduction-band bottom 0.31 eV above r²SCAN+rVV10's, whose gap is 0.94 eV with the supercell's settings. Unless it is said below, a deep level stays put while those edges move, so its depth changes by that edge's shift.", "At a charge of +1, it has 1 S at 1.38 Å. At a charge of 0, with one unpaired electron and 83% of the atoms' spin on three Nb, it has 2 Nb at 1.80 Å. At a charge of −1, it has 2 Nb at 1.83 Å.", "At a charge of +1 the defect can capture an electron from the conduction-band bottom, which frees 0.94 eV. The atoms then rearrange, by 7.2 amu^½ Å in mass-weighted distance, and give 0.40 eV to phonons, so the emission peaks at 0.54 eV. Of that relaxation, 0.04 eV is the correction for the cell's size, mostly for the ions' polarisation beyond it. The motion and its forces are only those within the cell. An atom moves by 1.5 Å or more, so that distance is too long if a like site lies nearer. By the forces that set off that motion, the phonons' mean energy is 19 meV, and so the Huang–Rhys factor is 21. That makes the band 0.20 eV wide at half its height in the cold, and 0.35 eV at 300 K. The two states' parabolas cross 0.18 eV up, which is the classical barrier to capture without light. Any error in HSE06's gap passes into these energies. One pair of parabolas doesn't describe so long a move, so the phonons' energy, the Huang–Rhys factor and the barrier can't be trusted. In our tests in GaN, this method's emission peaks were 0.15 to 0.9 eV too low.", "The level (0/−1) lies inside r²SCAN's own conduction band, and would leave the gap if it moved with that edge to HSE06's. Only its likeliest places were calculated, so a lower one may have been missed. Only the nearest neighbours are listed, so longer bonds may be left out.", "The remaining notes are on the crystal's structure and ground state.", "At its size, the gap in r²SCAN+rVV10 is typically 20 to 40% too narrow, by our tests, and can be under half the real one."]}, "run_times": {"this_property": ["Our DFT code, r²SCAN single point, 2 runs (11 atoms): 9 s (48 k-points) and 15 s (162 k-points) on 4 vCPUs (AMD EPYC).", "Our DFT code, r²SCAN single point with band energies (11 atoms, 5×5×5 k-mesh, bands at 75 k-points): 10 s on 16 vCPUs (AMD EPYC).", "Our DFT code, r²SCAN single point with band energies (11 atoms, 5×5×5 k-mesh, bands at 29 k-points): 16 s on 4 vCPUs (AMD EPYC).", "Our DFT code, HSE06 single point with band energies (11 atoms, 80 k-points, bands at 1 k-point): 41 s on 16 vCPUs (AMD EPYC).", "Our DFT code, r²SCAN single point with band energies (11 atoms, 80 k-points, bands at 4 k-points): 9 s on 4 vCPUs (AMD EPYC).", "Our DFT code, r²SCAN DFPT Γ-point phonons, permittivity and Born charges with their ground state (11 atoms, 5×5×5 k-mesh, further k-points of its own for the field's response): 40 s on 16 vCPUs (AMD EPYC).", "pydefect, finite-size charge corrections, 16 runs: 2 to 3 s each on 4 vCPUs, summing to 41 s.", "Its runs, timed or not, include those on the perfect crystal, and any on an element, but not those behind its hull of competing phases."]}}